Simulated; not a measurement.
{"fragment": "cyclo[CH(SiI2)CHCHCHCH]", "formula": "SiC5H5I2", "face": "CoSi(100)", "about": "Part of a network of reactions for the thermal atomic layer deposition of CoSi on itself. The slab was cut from the crystal at rev-vdW-DF2's lattice (a = 4.419 Å), and is 7.5 Å thick, with its lowest 50% of atoms held and Co and Si outermost. In rev-vdW-DF2 it had the lowest surface energy, by only 1 to 3%, of 29 endings of 6 low-index faces that aren't polar, each in its smallest cell, at chemical potentials midway between those of the film's equilibria with its two neighbouring solids. In rev-vdW-DF2's tests of this slab with Cl, CO and an adatom, a finer k-mesh than the energies' moved an energy of adsorption by up to 0.008 eV (0.5%), a wider cell (where the site was the same) by 0.005 eV (0.3%), and more held layers by 0.01 eV (0.7%), where the percentages are of those energies' mean size. The clean slab has no moment in rev-vdW-DF2, but r²SCAN+rVV10 has a magnetic state that is 20 meV an atom lower, which isn't used.", "method": "Plane-wave PAW DFT. rev-vdW-DF2 made the structures and vibrations, from starts that learned potentials proposed, and r²SCAN+rVV10, optB88-vdW and RPBE are single points on those structures. optB88-vdW is close kin to rev-vdW-DF2, so their agreement shows little, and RPBE has no dispersion, so it binds large fragments too weakly. A star marks what is adsorbed. Each fragment is alone in its cell on a clean face, where a film that grows is crowded and rough. Energies are electronic, with no zero-point energy unless they say so. The slab is Co48Si48, with its lowest 48 atoms held, in a cell of 1.17 nm² by 25 Å, with a dipole correction. Its k-mesh is 2×2 shifted for structures and 3×3 for energies, which are extrapolated from a Gaussian smearing of 0.2 eV. Each energy had a search for lower electronic states. rev-vdW-DF2's also tested for a magnet, and the other methods have spin only where it found one. Free molecules and solids were relaxed in rev-vdW-DF2 too, in cells and meshes of their own, and each method has one cutoff for them and the slab. Atoms count as bonded within 1.22 times the sum of their covalent radii plus 0.1 Å, and hollows of different stacking aren't told apart. Wavenumbers are with the slab held still, so by the reduced mass the stretch of a bond to one of its atoms is too low, by up to about half where that atom is much the lighter.", "search": "The learned potential PET-MAD relaxed 112 starts, which were made by docking it at random sites. It then tried 96 changes to the lowest. Another learned potential relaxed 144 more starts. DFT relaxed 4 of the proposed structures. Its state came from none of those searches' starts, but from a second search or a saddle's descent.", "known_errors": ["Against 9 binding energies of H, O and small molecules on Ru, Rh and Ir, derived from measurements, the mean absolute error was 0.33 eV (29% of the mean size) in rev-vdW-DF2, 0.49 (43%) in r²SCAN+rVV10, 0.33 (29%) in optB88-vdW and 0.29 (25%) in RPBE. In rev-vdW-DF2, all of them were too strong. RPBE's error is mostly that of NH₃ and two alkanes, which it binds too weakly or not at all. In rev-vdW-DF2, 7 differences between them of over 0.2 eV (0.61 on average) were 25% off, and 100% had the right sign. So rev-vdW-DF2 missed our pass mark (0.2 eV and 25%, with differences under 50% off and 85% right in sign). Trends between faces are barely tested. No measured case had a halogen, a precursor or a large ligand, or was on Mo or a compound.", "A random 75 early fragments were searched again, about three times as hard and from another seed. In rev-vdW-DF2 that found a state over 0.1 eV lower (3% of a mean formation energy) in 6 of them, by at most 0.8 eV. The larger ones among them had had about 50 to 65 starts on PET-MAD, where later ones have 112."], "first_starts_that_became_something_else_on_PET-MAD": {"cyclo[CH(SiI)CHCHCHCH]* + I*": 25, "[I][Si]1([I])[CH]2[CH][CH][CH][CH]21*": 8, "[I][Si]1[CH]2[CH][CH][CH][CH]21* + I*": 5, "cyclo[CH(Si)CHCHCHCH]* + 2 I*": 4, "others": 7}, "formation_energy_eV": {"reaction": "2 HI(g) + SiH4(g) + 5 CH4(g) → cyclo[CH(SiI2)CHCHCHCH]* + 10.5 H2(g)", "rev-vdW-DF2": 1.01, "r²SCAN+rVV10": 1.43, "optB88-vdW": 1.23, "RPBE": 4.09, "range": "3.08 eV, 159% of their mean size (0.42 eV without RPBE)", "signs": "agree"}, "in_rev-vdW-DF2": {"bonded": "I to 1 Co and 1 Si; Si to 2 Co and 3 Si; I to 1 Co; C to 1 Si; C to 1 Co (×3)", "bonds_to_the_slab_Å": {"I1–Co(s)": [2.64], "I1–Si(s)": [2.85], "Si2–Co(s)": [2.26, 2.27], "Si2–Si(s)": [2.7, 2.72, 2.79], "I3–Co(s)": [2.69], "C6–Si(s)": [1.97], "C8–Co(s)": [2.15], "C10–Co(s)": [2.03], "C12–Co(s)": [2.2]}, "own_bonds_Å": {"Si2–I3": 2.67, "Si2–C4": 1.91, "C4–C6": 1.55, "C6–C8": 1.51, "C8–C10": 1.43, "C4–C12": 1.52, "C10–C12": 1.42}, "bader_charge_e": -0.75, "bader_charges_e": {"I1": -0.31, "Si2": 1.13, "I3": -0.33, "C4": -0.6, "C6": -0.53, "C8": -0.13, "C10": -0.1, "C12": -0.11}, "work_function_eV": {"clean": 4.79, "with_it": 4.35}, "d_band_centre_of_the_bonded_atoms_when_clean_eV": -1.12, "largest_move_of_a_slab_atom_Å": 0.33, "poses_and_their_eV_above_it_on_the_structures_mesh": [["I to 1 Co and 1 Si; Si to 2 Co and 3 Si; I to 1 Co; C to 1 Si; C to 1 Co (×3)", 0.0], ["I to 1 Co and 1 Si; Si to 2 Co and 3 Si; I to 1 Co; C to 1 Co (×3); C to 1 Si", 0.3], ["Si to 1 Co and 1 Si; I to 1 Co; C to 1 Si; C to 1 Co (×3)", 0.48]], "structure_Å": "I1 0.00 0.00 2.49; Si2 2.96 -0.35 1.31; I3 3.84 1.86 2.51; C4 3.30 -1.84 2.46; H5 3.23 -1.59 3.53; C6 2.26 -2.90 2.04; H7 1.36 -2.94 2.67; C8 3.06 -4.17 1.92; H9 2.60 -5.16 1.99; C10 4.44 -3.93 2.21; H11 5.18 -4.66 2.51; C12 4.61 -2.52 2.13; H13 5.57 -2.03 2.28; Si(s) -1.16 0.72 -0.01; Co(s) 1.06 -0.26 0.09; Co(s) 3.50 -1.01 -0.79; Si(s) 2.48 1.32 -0.77; Si(s) 5.20 0.59 -0.06; Si(s) 1.84 -2.52 0.15; Co(s) 4.14 2.72 -0.03; Co(s) 4.24 -3.56 0.23"}, "notes_on_the_results": {"doubts": ["It is 0.48 eV higher in rev-vdW-DF2 in the lowest pose found with no bond past the usual limit."]}, "run_times": ["a search for a fragment's poses with the learned potential PET-MAD (109 atoms): 692 s on 16 vCPUs (AMD EPYC).", "relaxations with a learned potential, and not DFT (109 atoms): 30 s on one shared H100.", "rev-vdW-DF2 relaxation of a slab, 5 runs (96 to 109 atoms): 26 to 168 s each on 16 vCPUs (AMD EPYC, Intel Xeon).", "rev-vdW-DF2 single point on a slab, with a search for lower electronic states, 3 runs (96 to 109 atoms): 18 to 482 s each on 16 vCPUs (AMD EPYC).", "r²SCAN+rVV10 single point on a slab, with a search for lower electronic states, 2 runs (96 to 109 atoms): 173 to 179 s each on 16 vCPUs (AMD EPYC).", "optB88-vdW single point on a slab, with a search for lower electronic states, 2 runs (96 to 109 atoms): 42 to 52 s each on 16 vCPUs (AMD EPYC).", "RPBE single point on a slab, with a search for lower electronic states, 2 runs (96 to 109 atoms): 36 to 47 s each on 16 vCPUs (AMD EPYC).", "rev-vdW-DF2 force constants of an adsorbate by finite differences in the DFT code, 3 runs (109 atoms): 377 to 457 s each on 16 vCPUs (AMD EPYC)."]}